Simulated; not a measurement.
{"material": "amorphous SiO₂", "defect": "interstitial Cu", "method": "These results are calculated by density functional theory, in the hybrid HSE06 unless a key names another functional. The film is modelled by 6 periodic cells, with no surface, which were chosen from 12 for a low energy, a wide gap and few dangling bonds. First the learned potential PET-MAD-S 1.6 quenched them from the melt at about 80 K/ps, with springs to keep hot anions from pairing. r²SCAN then aged each by keeping whichever of over 100 local disturbances lowered it, and r²SCAN+rVV10 relaxed it to zero stress. Plain r²SCAN then relaxed its atoms once more. Each site is a random hollow of a cell. The film only relaxes about the defect, and isn't melted or annealed with it, so an impurity that was there during growth may be bonded otherwise. The search can move the defect by a bond or more, and to another place at each charge. Our plane-wave PAW DFT code relaxed each charge at fixed volume and spin, first in r²SCAN (500 eV) from distorted starts and from the neighbouring charges' structures, and then in HSE06 (450 eV) from the best of those, at the k-point (¼, ¼, ¼), with Γ too for the band edges. Spin–orbit coupling and zero-point motion are left out. Charged cells have Kumagai and Oba's correction, and vertical levels that of Gake et al., both in our own code, with the film's dielectric constants from perturbation theory in r²SCAN, at Γ in one to three of its cells.", "known_error": "In our tests, mostly on vacancies, H and main-group guests in oxides and nitrides, a site's thermodynamic level in HSE06 moved by 0.05 eV in VASP at the same structures (root mean square), by 0.2 in a cell four times as large, and by 0.2 with 60% more starts, which moved a mean of six sites by 0.1. Most hardly moved, and a few by 1 eV or more. Those starts moved HSE06's vertical levels by 0.4 eV, and formation energies in both HSE06 and r²SCAN by 0.2, apart from two sites in Si₃N₄. Where we compared them, HSE06's gaps of such cells lay from about 1.5 eV under measured ones (SiO₂ and AlN) to about 1 over (Nb₂O₅), so whether a level near an edge is in a real film's gap isn't settled.", "check_against_measurements": "In HSE06, eleven vertical levels in amorphous oxides were 0.9 eV from measured absorption, photoemission and detrapping energies (root mean square), which misses our bar of 0.6, though an absorption also has the attraction that these leave out. The error in a change was 1.2 eV, against 2.1 for predicting none. HSE06's thermodynamic levels in two silicate glasses failed against redox potentials in melts: under 80% of pairs were in order, and changes were worse than predicting none. A melt compensates each charge and these cells don't, and the errors follow the defect's charge, by about 1 eV for each unit.", "warnings": ["Some of these results are doubtful; see the notes after them."], "definitions": "A level is the Fermi level at which two relaxed charges are equal in energy, whatever barrier lies between them. A vertical level keeps the atoms of its first charge, and has no attraction between electron and hole. Each method's edges are its own highest filled and lowest empty levels of the same cell with nothing added. They can be tail states, and they and the film's own traps can lie on the miscoordinated atoms that a fast quench leaves. U is the level at which a charge gains an electron less that at which it loses one. It is given only at sites where every carrier is on or beside the defect, and the spin on the Cu changes in both steps with no bond between anions made or broken, so its mean needn't be the difference of the mean levels. A carrier counts as spread if under about half of it lies in a sphere of 15 atoms' volume. So small a cell can't hold a shallow, hydrogen-like state. A state with no unpaired electron is spin-restricted. Each method has its own state of each charge, which is the lowest that it found, except that one with a spread carrier has to be 0.7 eV lower to count, and one with a carrier trapped elsewhere 0.5 eV. Charges that weren't tried can be lower, as the film itself can trap further carriers. A bond is any contact within 0.45 Å of the covalent radii's sum that no third atom bridges at over 80°. Formation energies have the Fermi level at the method's own valence edge, and exchange atoms with fcc Cu. They leave out what the glass itself gained, where undoing the defect shows a gain. If the Cu held all the change, its formal valence would be the charge. An atom's spin or share is that in its Voronoi cell.", "charges_tried": ["+2", "+1", "0", "−1"], "charges_left_out_as_too_large_for_the_cell": ["+3"], "site": "4 of 6", "place_angstrom": [5.04, 1.96, 10.26], "the_host_cells_atoms_by_number_of_bonds_in_r2scan": {"O": {"2": 72}, "Si": {"4": 36}}, "structure_before_relaxing_made_from_the_r2scan_host": {"lattice_angstrom": [[11.41, 0.223, 0.147], [0.223, 12.046, -0.093], [0.147, -0.094, 12.041]], "positions_angstrom": {"O1": [6.45, 6.72, 9.76], "O2": [2.23, 5.91, 9.3], "O3": [4.02, 2.93, 5.45], "O4": [10.4, 8.56, 7.47], "O5": [5.74, 7.65, 3.22], "O6": [7.11, 5.96, 4.76], "O7": [0.32, 7.21, 5.34], "O8": [8.82, 6.35, 10.98], "O9": [1.37, 2.46, 5.57], "O10": [2.19, 7.84, 0.59], "O11": [10.82, 7.59, 9.81], "O12": [8.54, 3.82, 3.38], "O13": [9.56, 9.75, 0.67], "O14": [0.62, 6.13, 2.06], "O15": [2.11, 3.49, 10.1], "O16": [2.99, 0.72, 0.73], "O17": [9.32, 1.79, 11.4], "O18": [7.53, 3.39, 10.34], "O19": [2.1, 5.39, -0.1], "O20": [8.38, 8.29, 9.2], "O21": [4.98, 0.57, 4.84], "O22": [0.73, 9.84, 1.33], "O23": [10.17, 10.09, 9.67], "O24": [11.16, 5.97, 7.54], "O25": [3.62, 11.52, 2.97], "O26": [10.0, 3.88, 6.52], "O27": [7.49, 8.54, 4.92], "O28": [10.43, 8.42, 2.69], "O29": [8.2, 3.86, 0.78], "O30": [3.13, 5.92, 2.19], "O31": [2.86, -0.24, 10.22], "O32": [2.95, 11.1, 7.57], "O33": [11.42, 5.29, 10.76], "O34": [10.65, 7.32, 0.34], "O35": [8.27, 2.16, 5.46], "O36": [7.47, 8.48, 11.68], "O37": [3.11, 10.21, 0.08], "O38": [9.35, 5.94, 2.15], "O39": [6.85, 1.59, 12.06], "O40": [8.44, 2.44, 8.03], "O41": [0.8, 11.22, 8.96], "O42": [5.89, 10.27, 3.75], "O43": [2.76, 7.3, 4.4], "O44": [5.35, 11.64, 11.32], "O45": [9.19, 6.81, 5.99], "O46": [11.1, 11.71, 11.49], "O47": [2.26, 4.69, 4.49], "O48": [6.73, 4.58, 8.16], "O49": [2.59, 4.38, 7.09], "O50": [1.54, 11.88, 5.49], "O51": [7.61, 9.15, 2.22], "O52": [5.39, 0.44, 1.81], "O53": [3.8, 2.08, 2.99], "O54": [6.28, 2.6, 3.87], "O55": [11.81, 1.99, 10.95], "O56": [10.29, 11.2, 2.79], "O57": [11.46, 3.49, 8.66], "O58": [3.84, 10.42, 5.31], "O59": [6.74, 5.4, 2.25], "O60": [1.11, 9.35, 10.81], "O61": [11.14, 1.33, 4.03], "O62": [2.44, 7.03, 6.97], "O63": [10.72, 1.42, 1.46], "O64": [1.68, 9.3, 5.96], "O65": [4.7, 5.42, 4.09], "O66": [1.8, 1.4, 8.53], "O67": [9.22, 4.8, 8.84], "O68": [4.54, 5.96, 8.07], "O69": [8.6, 1.27, 3.06], "O70": [7.46, 11.13, 0.4], "O71": [6.77, 7.05, 7.12], "O72": [10.57, 1.37, 6.57], "Si73": [7.89, 2.45, 3.93], "Si74": [8.23, 4.77, 2.11], "Si75": [3.82, 0.72, 2.11], "Si76": [6.12, 0.23, 0.39], "Si77": [1.97, 6.35, 1.17], "Si78": [8.0, 2.65, 11.69], "Si79": [2.95, 5.78, 7.85], "Si80": [3.76, 11.54, 11.54], "Si81": [0.41, 1.15, 5.37], "Si82": [2.25, 11.88, 8.77], "Si83": [7.95, 3.77, 8.85], "Si84": [1.83, 7.72, 5.65], "Si85": [2.46, 10.69, 6.08], "Si86": [10.61, 7.2, 6.61], "Si87": [1.05, 2.46, 9.49], "Si88": [10.56, 6.99, 1.92], "Si89": [4.66, 11.19, 4.19], "Si90": [10.52, 4.55, 7.9], "Si91": [2.54, 3.59, 5.66], "Si92": [7.95, 9.63, 0.71], "Si93": [9.93, 8.66, 9.0], "Si94": [10.43, 6.55, 10.97], "Si95": [10.15, 0.79, 2.86], "Si96": [11.5, 10.68, 10.33], "Si97": [10.6, 9.87, 1.92], "Si98": [6.05, 6.09, 3.54], "Si99": [10.74, 1.23, 11.89], "Si100": [1.75, 9.32, 0.18], "Si101": [3.17, 5.84, 3.8], "Si102": [6.7, 8.92, 3.54], "Si103": [7.73, 7.46, 10.43], "Si104": [1.66, 4.98, 10.49], "Si105": [4.8, 2.09, 4.31], "Si106": [9.32, 2.41, 6.65], "Si107": [7.63, 7.13, 5.74], "Si108": [6.13, 6.09, 8.27], "Cu109": [5.04, 1.96, 10.26]}}, "gap_in_hse06_ev": 7.47, "gap_in_r2scan_ev": 6.37, "levels": [{"charges": "+2/+1", "above_valence_edge_in_hse06_ev": 0.25, "below_conduction_edge_in_hse06_ev": 7.22, "above_valence_edge_in_r2scan_ev": -0.37}, {"charges": "+1/0", "above_valence_edge_in_hse06_ev": 5.5, "below_conduction_edge_in_hse06_ev": 1.97, "above_valence_edge_in_r2scan_ev": 4.71}, {"charges": "0/−1", "above_valence_edge_in_hse06_ev": 5.95, "below_conduction_edge_in_hse06_ev": 1.53, "above_valence_edge_in_r2scan_ev": 4.79}], "vertical_levels": [{"from_charge": "+2", "to_charge": "+1", "above_valence_edge_in_hse06_ev": 1.44, "below_conduction_edge_in_hse06_ev": 6.03}, {"from_charge": "+1", "to_charge": "+2", "above_valence_edge_in_hse06_ev": -0.63, "below_conduction_edge_in_hse06_ev": 8.1, "notes_on_hse06": ["Here it lies within the valence band."]}, {"from_charge": "+1", "to_charge": "0", "above_valence_edge_in_hse06_ev": 7.06, "below_conduction_edge_in_hse06_ev": 0.41}, {"from_charge": "0", "to_charge": "+1", "above_valence_edge_in_hse06_ev": 3.36, "below_conduction_edge_in_hse06_ev": 4.11}, {"from_charge": "0", "to_charge": "−1", "above_valence_edge_in_hse06_ev": 7.38, "below_conduction_edge_in_hse06_ev": 0.09}, {"from_charge": "−1", "to_charge": "0", "above_valence_edge_in_hse06_ev": 3.95, "below_conduction_edge_in_hse06_ev": 3.52}], "u_by_charge_in_hse06_ev": {"+1": 5.25, "0": 0.45}, "states_in_hse06": [{"charge": "+2", "unpaired_electrons": 1, "carriers": "on or beside the defect", "lowest_of_the_charges_tried_at_fermi_levels": "below 0.25 eV", "formation_energy_in_r2scan_ev": -0.74, "correction_included_in_hse06_ev": 1.96, "bonds_of_the_added_Cu": "O at 1.90, O at 1.93, O at 2.07 Å", "atoms_with_most_spin": [{"atom": "Cu109", "spin": 0.8}], "unpaired_electrons_tried_in_either_method": [1], "starts": {"HSE06": 1, "r²SCAN": 15}, "largest_force_ev_per_angstrom": 0.028, "relaxed_positions_of_atoms_that_moved_over_0.15_angstrom": {"O2": [2.44, 5.91, 9.32], "O3": [4.16, 3.04, 5.58], "O5": [5.69, 7.69, 3.36], "O17": [9.36, 1.97, 11.37], "O29": [8.04, 3.92, 0.73], "O33": [11.5, 5.4, 10.67], "O42": [5.98, 10.33, 3.86], "O48": [6.72, 4.45, 8.01], "O68": [4.66, 5.62, 7.82], "Cu109": [5.33, 3.93, 6.82]}}, {"charge": "+1", "unpaired_electrons": 0, "carriers": "on or beside the defect", "lowest_of_the_charges_tried_at_fermi_levels": "above 0.25 eV and below 5.50 eV", "formation_energy_in_r2scan_ev": -1.11, "correction_included_in_hse06_ev": 0.56, "bonds_of_the_added_Cu": "O at 1.95, O at 1.96 Å", "unpaired_electrons_tried_in_either_method": [0, 2], "starts": {"HSE06": 1, "r²SCAN": 17}, "largest_force_ev_per_angstrom": 0.039, "relaxed_positions_of_atoms_that_moved_over_0.15_angstrom": {"O48": [6.65, 4.48, 8.09], "Cu109": [5.41, 3.63, 6.83]}}, {"charge": "0", "unpaired_electrons": 1, "carriers": "on or beside the defect", "lowest_of_the_charges_tried_at_fermi_levels": "above 5.50 eV and below 5.95 eV", "formation_energy_in_r2scan_ev": 3.6, "bonds_of_the_added_Cu": "none", "atoms_with_most_spin": [{"atom": "Cu109", "spin": 0.74}], "unpaired_electrons_tried_in_either_method": [1], "starts": {"HSE06": 2, "r²SCAN": 22}, "largest_force_ev_per_angstrom": 0.016, "relaxed_positions_of_atoms_that_moved_over_0.15_angstrom": {"Cu109": [4.71, 3.9, 12.11]}}, {"charge": "−1", "unpaired_electrons": 0, "carriers": "on or beside the defect", "lowest_of_the_charges_tried_at_fermi_levels": "above 5.95 eV", "formation_energy_in_r2scan_ev": 8.4, "correction_included_in_hse06_ev": 0.22, "bonds_of_the_added_Cu": "Si at 2.26 Å", "unpaired_electrons_tried_in_either_method": [0], "starts": {"HSE06": 2, "r²SCAN": 25}, "largest_force_ev_per_angstrom": 0.023, "relaxed_positions_of_atoms_that_moved_over_0.15_angstrom": {"O10": [2.04, 7.8, 0.5], "O15": [2.0, 3.39, 10.21], "O17": [9.01, 1.74, 11.9], "O18": [7.67, 3.44, 10.37], "O25": [3.84, 11.51, 2.86], "O29": [8.49, 4.13, 0.66], "O31": [2.71, -0.26, 10.24], "O36": [7.47, 8.33, 11.76], "O38": [9.33, 6.06, 2.37], "O39": [6.76, 1.25, 11.25], "O42": [5.97, 10.27, 3.87], "O44": [5.26, 11.29, 11.18], "O46": [10.95, 11.77, 11.42], "O52": [5.54, 0.46, 1.5], "O53": [3.97, 2.05, 2.86], "O55": [11.43, 2.09, 10.91], "O60": [0.95, 9.38, 10.82], "O66": [1.61, 1.38, 8.59], "O70": [7.42, 10.98, 0.22], "Si75": [4.02, 0.69, 1.96], "Si76": [6.12, 0.09, 0.0], "Si78": [7.64, 2.7, 11.85], "Si87": [0.86, 2.46, 9.54], "Si99": [10.5, 1.26, 11.96], "Cu109": [5.84, 3.27, 13.09]}}], "notes_on_the_results": {"warnings": ["HSE06 often shares a hole between two O in silica, as at five of our six sites of Al there, where spin resonance finds it on one."]}}